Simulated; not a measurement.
{"formula": "MgHgNpI6", "space_group": "P312", "property": "relaxed structure and formation energy", "method": {"name": "r²SCAN+rVV10", "program": "dft", "known_error": "On compounds of Pa to Cm in our tests, with or without rVV10, it missed over 50 measured formation enthalpies by 0.07 to 0.08 eV per atom and 147 volumes by 2.2% on average."}, "notes": ["A learned potential took the relaxation's first steps, and DFT finished it. No distortion of lower symmetry was looked for, except any that an order of spins or orbitals brings, so the crystal may be unstable against one.", "The values with spin–orbit coupling rest on a further run, with no atom moved and the spins started along c. All the others leave it out. With Pa to Cm we haven't tested the coupling's effect on the formation energy against measurement, and it can differ much between functionals and between programs.", "The hull is built from a list of measured and predicted phases of these elements, in the same method. Most of those were relaxed by a learned potential and then loosely by DFT, which in a few left the potential's cell as it was.", "In our tests the cohesive energies of Th to Cm missed by up to 1 eV per atom.", "Our list of phases has no other structure of this formula, so none was compared.", "A partly filled 5f shell has several states in r²SCAN, and a calculation can end in one that is up to 0.1 eV per atom above the lowest, with another gap and another ranking of the magnetic orders.", "The moments on neptunium are the spins alone, without the orbital moment, which opposes the spin and is usually as large or larger. The real moments on neptunium, and their order, may be quite different, or they may vanish.", "Neptunium has no stable isotope, so this crystal is radioactive.", "Its gap is called direct or indirect in the zone of the magnetic cell, which is twice as large as the crystal's primitive cell and folds its bands. r²SCAN puts the filled 5f levels of neptunium too high and the empty ones too low, so the real gap may be much wider than r²SCAN's, as it was by 1.5 to 2 eV in our tests of three dioxides.", "r²SCAN+rVV10 can choose the wrong magnetic order, or give one to a crystal that really has none."], "caution": "Some of these results are doubtful; see the notes after them.", "values": {"formation_energy_eV_per_atom": -0.951, "energy_above_hull_meV_per_atom": 143, "cohesive_energy_eV_per_atom": 2.75, "band_gap_eV": 0.53, "gap_is_direct": false, "least_direct_gap_eV": 0.55, "density_g_per_cm3": 5.1, "volume_Å3_per_atom": 44.25, "magnetic_order": "antiferromagnetic", "kind_of_order_is_decided_in_this_method": true, "net_moment_μB_per_formula_unit": 0.0, "formation_energy_with_spin_orbit_eV_per_atom": -0.927, "band_gap_with_spin_orbit_eV": 0.46, "dimensions_of_bonding": 3, "is_polar": false, "nearest_neighbours_Å": {"Mg–I": 2.93, "Np–I": 3.01, "Hg–I": 3.57}, "neighbours": {"Mg": "6 I at 2.93 Å [MgI₆ octahedron]", "Hg": "6 I at 3.57 Å [HgI₆ octahedron, angles 79 to 102°]", "Np": "6 I at 3.01 Å [NpI₆ octahedron, angles 86 to 94°]", "I": "1 Mg at 2.93 Å, 1 Np at 3.01 Å and 1 Hg at 3.57 Å"}, "lowest_mixture_of_other_formulas": [{"formula": "NpI3", "space_group": "P6_3/m", "share_of_atoms": 0.444, "formation_energy_eV_per_atom": -1.396, "structure_is_by_analogy": true}, {"formula": "MgI2", "space_group": "P-3m1", "share_of_atoms": 0.333, "formation_energy_eV_per_atom": -1.223, "structure_is_from": "the Materials Project"}, {"formula": "HgI", "space_group": "I4/mmm", "share_of_atoms": 0.222, "formation_energy_eV_per_atom": -0.295, "structure_is_from": "the Materials Project"}], "energy_above_that_mixture_meV_per_atom": 143}, "structure": {"cell": {"a": 7.435, "c": 8.32}, "sites": [["Mg", "1a", 0, 0, 0], ["Hg", "1d", "1/3", "2/3", 0.5], ["Np", "1e", "2/3", "1/3", 0], ["I", "6l", 0.3252, 0.0139, 0.2076]], "relaxed_in": "r²SCAN+rVV10", "before_relaxation": {"source": "a calculated one from the Alexandria database", "space_group": "P312", "cell": {"a": 7.518, "c": 9.596}, "sites": [["Mg", "1a", 0, 0, 0], ["Hg", "1d", "1/3", "2/3", 0.5], ["Np", "1e", "2/3", "1/3", 0], ["I", "6l", 0.327, 0.0167, 0.1801]]}}, "notes_on_the_results": {"notes": ["Through its 6 I, Mg shares edges with 3 Np, and corners with 6 Hg. Through its 6 I, Hg shares corners with 6 Mg and 6 Np. Through its 6 I, Np shares edges with 3 Mg, and corners with 6 Hg.", "The crystal's strongest bonds, judged by their lengths, formed layers before its relaxation, and now form a three-dimensional network. A bond that joins them, Hg–I, has shortened from 4.06 to 3.57 Å.", "The formation energy is relative to hcp Mg, solid Hg, α-Np and solid I₂.", "Spin–orbit coupling changes the gap by at most a third, and on average narrows the direct gaps by under a third of the least one, so the bands are taken not to be inverted by it. Its band edges weren't searched for again with spin–orbit coupling, so its gap with that may be too wide."]}, "run_times": {"relaxation_and_ground_state": ["The learned potential PET-OMat, first guess at the structure, which DFT may not use (9 atoms): 12 s on 4 vCPUs (AMD EPYC).", "r²SCAN+rVV10 single point, 3 runs (9 atoms, spin-polarised): from 94 s (4×4×4 k-mesh, light settings) to 2.7 min (3×3×3 k-mesh) on 4 vCPUs (Intel Xeon), summing to 6.8 min.", "r²SCAN+rVV10 single point, 9 runs (spin-polarised): from 47 s (18 atoms, 50 k-points, light settings) to 2.3 min (18 atoms, 32 k-points, light settings) on 16 vCPUs (Intel Xeon), summing to 13 min.", "r²SCAN+rVV10 relaxation, 5 runs (spin-polarised): from 69 s (9 atoms, 5×5×5 k-mesh, 2 steps) to 4.0 min (9 atoms, 3×3×3 k-mesh, 15 steps) on 16 vCPUs (Intel Xeon), summing to 10 min.", "r²SCAN+rVV10 single point with band energies, 4 runs (18 atoms, spin-polarised): from 80 s (32 k-points, bands at 10 k-points) to 3.0 min (75 k-points, bands at 27 k-points) on 16 vCPUs (Intel Xeon), summing to 8.8 min.", "r²SCAN+rVV10+SOC single point with band energies (18 atoms, 32 k-points, bands at 10 k-points): 15 min on 16 vCPUs (Intel Xeon).", "Together these used 13 vCPU-hours."]}}